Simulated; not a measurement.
{"material": "monolayer ZrSe₃ on Bi(0001)", "family": "contacts to monolayer semiconductors", "design": {"channel": "ZrSe3", "contact": "Bi", "face": null}, "system": "monolayer ZrSe₃ on Bi(0001)", "channel": "ZrSe₃", "contact": "Bi", "contact_structure": "arsenic type", "contact_face": "(0001)", "method": "One unstrained sheet on a slab of the contact, relaxed in r²SCAN+rVV10 by our DFT code, with 0.1 eV of Gaussian smearing, from a structure that the learned potential PET-MAD had chosen and relaxed. The Fermi level and the electrostatic potential are from r²SCAN+rVV10 single points in our DFT code. The work of separation is from r²SCAN+rVV10 single points on the whole and its two parts, in our DFT code. The free sheet's HSE06 band edges, from our DFT code, with corrections for spin–orbit coupling and the k-mesh from r²SCAN+rVV10 in VASP 6.6.1 (our patched build), are placed by the electrostatic potential at the sheet's innermost atoms. The values are the cells' weighted mean. The sheet can shift the work function even of this contact's underside, so that is taken from a single point on each bare slab, with the contact's atoms left in place, in r²SCAN+rVV10 in our DFT code. The change in the vacuum level is counted from that bare underside too, so it includes any change that the sheet makes by moving the contact's top atoms.", "check_against_measurements": {"summary": "Against published spectra of 18 monolayers on clean conductors (such as those of Bruix et al.), hole barriers were 0.20 eV off (root mean square, and 0.64 at worst), and the change from one channel to another 0.13 eV off, while three monolayer transistors' electron barriers (Xing et al. and Liu et al.) were 0.16 to 0.63 eV under the calculated ones. The change from one contact to another is much less sure: in those spectra it was 0.23 eV off, no better than predicting no change (0.20), and in devices, mostly of thicker flakes that were calculated as one sheet, it was 0.34 eV off against 0.42, a gain that rests on one laboratory's series, with only 5 of 14 large calculated changes measured at half their size or more. One more measured contact gave no result, as its relaxation didn't settle. A later comparison, with one spectrum each of MoSSe, WSSe, PtTe₂, phosphorene, arsenene and PbI₂ (such as that of Sakano et al.), was worse: their hole barriers were 0.38 eV off (0.73 for phosphorene), and a change of channel 0.41 eV, against 0.73 for predicting none. Beyond those, only the dichalcogenides of Mo and W, PtSe₂, InSe and GaSe were compared. The other properties, the metallic compounds and most of the other contacts weren't.", "properties": {"electron barrier": {"bar": "missed, with an error of 0.23 eV in a change of contact in spectra, against 0.20 for predicting no change, though it met the bar in devices and, over all the spectra, for a change of channel", "least_change_taken_as_resolved": "0.45 eV"}, "hole barrier": {"bar": "missed, with an error of 0.23 eV in a change of contact in spectra, against 0.20 for predicting no change, though it met the bar in devices and, over all the spectra, for a change of channel", "least_change_taken_as_resolved": "0.45 eV"}}, "failed": {"a barrier's change between two contacts, against spectra": "an error in a change of 0.23 eV, against a bar of 0.40 and 0.20 for predicting no change, though it beat that against devices"}}, "limits": "This is an ideal, clean and static contact to an undoped sheet, unlike a metal that is evaporated straight onto one. The free sheet's edges are moved rigidly, which leaves out the contact's screening of the gap and the mixing of their states. Barriers read from transistors can be far lower. Only pure Fe, Co and Ni have spin, and no charge density wave is looked for, though a contact's free top layer can relax into one. A thin slab's work function and the change in its vacuum level swing with its thickness, and the sheet can settle differently on each slab. Here the two slabs' changes are 0.06 eV apart (1.5% of the work function).", "caution": "Some of these results are doubtful; see the notes after them.", "definitions": "The electron barrier is the sheet's conduction edge less the Fermi level, and the hole barrier the Fermi level less its valence edge. The spacing is between the two facing planes of atoms. The work of separation parts the two without letting either relax.", "free_sheet": {"structure": "ZrSe₃ type", "lattice_A": [3.761, 5.448], "ionisation_energy_eV": 5.752, "electron_affinity_eV": 4.528}, "values": {"electron_barrier_eV": 0.872, "hole_barrier_eV": 0.352, "work_function_of_slab_underside_eV": 4.107, "vacuum_level_change_on_adding_sheet_eV": 1.336, "rigid_work_of_separation_J_per_m2": 0.562, "spacing_between_outer_planes_A": 2.874}, "cells": [{"contact_thickness": "6 planes", "contact_strains": [0.0333, -0.0391], "area_A2": 122.95, "weight": 0.5, "values": {"electron_barrier_eV": 0.892, "hole_barrier_eV": 0.332, "work_function_of_slab_underside_eV": 4.096, "vacuum_level_change_on_adding_sheet_eV": 1.367, "rigid_work_of_separation_J_per_m2": 0.557, "spacing_between_outer_planes_A": 2.874}, "largest_force_eV_per_A": 0.007, "structure_from_learned_potential": {"cell_A": [[-7.522, 0.0, 0.0], [-3.761, -16.345, 0.0], [0.0, 0.0, 33.422]], "symbols": ["Zr", "Zr", "Se", "Se", "Se", "Se", "Se", "Se", "Zr", "Zr", "Se", "Se", "Se", "Se", "Se", "Se", "Zr", "Zr", "Se", "Se", "Se", "Se", "Se", "Se", "Zr", "Zr", "Se", "Se", "Se", "Se", "Se", "Se", "Zr", "Zr", "Se", "Se", "Se", "Se", "Se", "Se", "Zr", "Zr", "Se", "Se", "Se", "Se", "Se", "Se", "Bi", "Bi", "Bi", "Bi", "Bi", "Bi", "Bi", "Bi", "Bi", "Bi", "Bi", "Bi", "Bi", "Bi", "Bi", "Bi", "Bi", "Bi", "Bi", "Bi", "Bi", "Bi", "Bi", "Bi", "Bi", "Bi", "Bi", "Bi", "Bi", "Bi", "Bi", "Bi", "Bi", "Bi", "Bi", "Bi", "Bi", "Bi", "Bi", "Bi", "Bi", "Bi"], "positions_A": [[-16.624, -21.478, 24.785], [-14.747, -18.754, 21.824], [-16.617, -19.934, 20.156], [-14.745, -20.311, 26.421], [-16.633, -17.57, 20.17], [-14.743, -17.211, 26.403], [-16.626, -18.755, 23.785], [-14.743, -16.029, 22.787], [-16.624, -16.03, 24.786], [-14.747, -13.308, 21.823], [-16.623, -14.488, 20.163], [-14.745, -14.862, 26.421], [-16.628, -12.124, 20.166], [-14.743, -11.762, 26.403], [-16.625, -13.306, 23.786], [-14.744, -10.581, 22.786], [-12.863, -21.478, 24.785], [-10.986, -18.754, 21.819], [-12.857, -19.931, 20.157], [-10.984, -20.31, 26.42], [-12.872, -17.569, 20.175], [-10.982, -17.211, 26.403], [-12.862, -18.755, 23.785], [-10.982, -16.029, 22.788], [-12.863, -16.03, 24.786], [-10.986, -13.305, 21.82], [-12.852, -14.484, 20.153], [-10.983, -14.863, 26.422], [-12.878, -12.121, 20.175], [-10.982, -11.763, 26.402], [-12.863, -13.307, 23.785], [-10.982, -10.58, 22.786], [-12.863, -10.582, 24.785], [-10.987, -7.856, 21.822], [-12.853, -9.037, 20.154], [-10.984, -9.415, 26.422], [-12.879, -6.674, 20.174], [-10.982, -6.314, 26.402], [-12.865, -7.858, 23.785], [-10.982, -5.132, 22.786], [-9.102, -10.582, 24.785], [-7.226, -7.859, 21.82], [-9.103, -9.038, 20.162], [-7.223, -9.414, 26.42], [-9.108, -6.675, 20.168], [-7.221, -6.313, 26.403], [-9.103, -7.858, 23.785], [-7.222, -5.133, 22.787], [-7.285, -4.696, 17.052], [-3.514, -2.344, 17.017], [0.235, 0.005, 17.06], [-7.277, -9.361, 17.013], [-3.514, -7.016, 17.0], [-7.275, -14.012, 17.005], [-3.517, -11.664, 17.016], [-2.313, -0.008, 15.426], [-9.85, -14.018, 15.43], [-6.073, -11.683, 15.401], [-2.312, -4.677, 15.421], [-6.097, -2.342, 15.459], [-2.311, -9.346, 15.4], [-6.085, -7.013, 15.42], [-1.254, -2.335, 12.862], [-5.015, 0.0, 12.862], [-5.015, -14.01, 12.862], [-8.776, -7.005, 12.862], [-5.015, -4.67, 12.862], [-8.776, -11.675, 12.862], [-5.015, -9.34, 12.862], [-7.522, -14.01, 11.25], [-3.761, -11.675, 11.25], [-7.522, -9.34, 11.25], [-3.761, -2.335, 11.25], [-7.522, 0.0, 11.25], [-3.761, -7.005, 11.25], [-7.522, -4.67, 11.25], [-2.507, 0.0, 8.621], [-10.03, -14.01, 8.621], [-6.268, -11.675, 8.621], [-2.507, -4.67, 8.621], [-6.268, -2.335, 8.621], [-2.507, -9.34, 8.621], [-6.268, -7.005, 8.621], [-8.776, -11.675, 7.0], [-5.015, -9.34, 7.0], [-8.776, -7.005, 7.0], [-5.015, 0.0, 7.0], [-5.015, -14.01, 7.0], [-5.015, -4.67, 7.0], [-1.254, -2.335, 7.0]]}, "structure_after_dft": {"cell_A": [[-7.522, 0.0, 0.0], [-3.761, -16.345, 0.0], [0.0, 0.0, 33.422]], "symbols": ["Zr", "Zr", "Se", "Se", "Se", "Se", "Se", "Se", "Zr", "Zr", "Se", "Se", "Se", "Se", "Se", "Se", "Zr", "Zr", "Se", "Se", "Se", "Se", "Se", "Se", "Zr", "Zr", "Se", "Se", "Se", "Se", "Se", "Se", "Zr", "Zr", "Se", "Se", "Se", "Se", "Se", "Se", "Zr", "Zr", "Se", "Se", "Se", "Se", "Se", "Se", "Bi", "Bi", "Bi", "Bi", "Bi", "Bi", "Bi", "Bi", "Bi", "Bi", "Bi", "Bi", "Bi", "Bi", "Bi", "Bi", "Bi", "Bi", "Bi", "Bi", "Bi", "Bi", "Bi", "Bi", "Bi", "Bi", "Bi", "Bi", "Bi", "Bi", "Bi", "Bi", "Bi", "Bi", "Bi", "Bi", "Bi", "Bi", "Bi", "Bi", "Bi", "Bi"], "positions_A": [[-16.582, -21.415, 24.591], [-14.739, -18.69, 21.632], [-16.573, -20.088, 20.074], [-14.702, -20.238, 26.223], [-16.573, -17.287, 20.074], [-14.702, -17.14, 26.223], [-16.588, -18.689, 23.625], [-14.687, -15.968, 22.625], [-16.582, -15.964, 24.591], [-14.725, -13.256, 21.62], [-16.584, -14.639, 20.055], [-14.702, -14.79, 26.225], [-16.572, -11.967, 20.049], [-14.701, -11.694, 26.216], [-16.586, -13.25, 23.615], [-14.699, -10.52, 22.614], [-12.818, -21.415, 24.598], [-10.9, -18.689, 21.604], [-12.826, -19.887, 20.021], [-10.937, -20.24, 26.226], [-12.827, -17.493, 20.022], [-10.937, -17.139, 26.225], [-12.813, -18.69, 23.592], [-10.95, -15.966, 22.617], [-12.818, -15.964, 24.598], [-10.918, -13.244, 21.607], [-12.811, -14.432, 20.0], [-10.936, -14.788, 26.224], [-12.837, -11.982, 20.037], [-10.94, -11.69, 26.219], [-12.818, -13.238, 23.596], [-10.939, -10.515, 22.614], [-12.82, -10.518, 24.586], [-10.962, -7.779, 21.621], [-12.81, -9.06, 20.047], [-10.94, -9.34, 26.216], [-12.823, -6.402, 20.055], [-10.941, -6.243, 26.226], [-12.825, -7.784, 23.615], [-10.926, -5.066, 22.625], [-9.059, -10.516, 24.586], [-7.159, -7.791, 21.608], [-9.076, -9.057, 20.038], [-7.179, -9.344, 26.219], [-9.051, -6.601, 20.003], [-7.176, -6.245, 26.224], [-9.057, -7.797, 23.598], [-7.189, -5.068, 22.617], [-7.351, -4.702, 17.194], [-3.645, -2.344, 17.203], [0.17, 0.016, 17.192], [-7.329, -9.361, 17.136], [-3.607, -7.041, 17.15], [-7.37, -13.99, 17.15], [-3.568, -11.67, 17.135], [-2.406, -0.012, 15.584], [-9.921, -14.021, 15.524], [-6.13, -11.684, 15.51], [-2.405, -4.676, 15.584], [-6.19, -2.344, 15.576], [-2.369, -9.35, 15.509], [-6.159, -7.012, 15.525], [-1.254, -2.335, 13.046], [-5.015, 0.0, 13.046], [-5.015, -14.01, 13.046], [-8.776, -7.005, 13.046], [-5.015, -4.67, 13.046], [-8.776, -11.675, 13.046], [-5.015, -9.34, 13.046], [-7.522, -14.01, 11.429], [-3.761, -11.675, 11.429], [-7.522, -9.34, 11.429], [-3.761, -2.335, 11.429], [-7.522, 0.0, 11.429], [-3.761, -7.005, 11.429], [-7.522, -4.67, 11.429], [-2.507, 0.0, 8.91], [-10.03, -14.01, 8.91], [-6.268, -11.675, 8.91], [-2.507, -4.67, 8.91], [-6.268, -2.335, 8.91], [-2.507, -9.34, 8.91], [-6.268, -7.005, 8.91], [-8.776, -11.675, 7.284], [-5.015, -9.34, 7.284], [-8.776, -7.005, 7.284], [-5.015, 0.0, 7.284], [-5.015, -14.01, 7.284], [-5.015, -4.67, 7.284], [-1.254, -2.335, 7.284]]}}, {"contact_thickness": "8 planes", "contact_strains": [0.0333, -0.0391], "area_A2": 122.95, "weight": 0.5, "values": {"electron_barrier_eV": 0.853, "hole_barrier_eV": 0.371, "work_function_of_slab_underside_eV": 4.119, "vacuum_level_change_on_adding_sheet_eV": 1.305, "rigid_work_of_separation_J_per_m2": 0.566, "spacing_between_outer_planes_A": 2.874}, "largest_force_eV_per_A": 0.034, "structure_from_learned_potential": {"cell_A": [[-7.522, 0.0, 0.0], [-3.761, -16.345, 0.0], [0.0, 0.0, 37.598]], "symbols": ["Zr", "Zr", "Se", "Se", "Se", "Se", "Se", "Se", "Zr", "Zr", "Se", "Se", "Se", "Se", "Se", "Se", "Zr", "Zr", "Se", "Se", "Se", "Se", "Se", "Se", "Zr", "Zr", "Se", "Se", "Se", "Se", "Se", "Se", "Zr", "Zr", "Se", "Se", "Se", "Se", "Se", "Se", "Zr", "Zr", "Se", "Se", "Se", "Se", "Se", "Se", "Bi", "Bi", "Bi", "Bi", "Bi", "Bi", "Bi", "Bi", "Bi", "Bi", "Bi", "Bi", "Bi", "Bi", "Bi", "Bi", "Bi", "Bi", "Bi", "Bi", "Bi", "Bi", "Bi", "Bi", "Bi", "Bi", "Bi", "Bi", "Bi", "Bi", "Bi", "Bi", "Bi", "Bi", "Bi", "Bi", "Bi", "Bi", "Bi", "Bi", "Bi", "Bi", "Bi", "Bi", "Bi", "Bi", "Bi", "Bi", "Bi", "Bi", "Bi", "Bi", "Bi", "Bi", "Bi", "Bi"], "positions_A": [[-16.616, -26.177, 28.959], [-14.74, -23.452, 25.998], [-16.61, -24.631, 24.328], [-14.737, -25.009, 30.596], [-16.627, -22.268, 24.344], [-14.735, -21.909, 30.578], [-16.618, -23.453, 27.96], [-14.734, -20.727, 26.963], [-16.616, -20.727, 28.96], [-14.74, -18.007, 25.997], [-16.615, -19.188, 24.34], [-14.737, -19.56, 30.596], [-16.62, -16.824, 24.337], [-14.735, -16.46, 30.578], [-16.618, -18.004, 27.959], [-14.736, -15.28, 26.96], [-12.855, -26.177, 28.96], [-10.979, -23.453, 25.993], [-12.851, -24.63, 24.332], [-10.976, -25.009, 30.596], [-12.864, -22.268, 24.348], [-10.973, -21.908, 30.578], [-12.854, -23.453, 27.96], [-10.975, -20.726, 26.962], [-12.855, -20.727, 28.961], [-10.978, -18.002, 25.993], [-12.844, -19.182, 24.326], [-10.975, -19.56, 30.598], [-12.872, -16.819, 24.349], [-10.974, -16.46, 30.576], [-12.854, -18.005, 27.96], [-10.974, -15.278, 26.96], [-12.855, -15.28, 28.96], [-10.98, -12.554, 25.996], [-12.844, -13.734, 24.324], [-10.976, -14.113, 30.597], [-12.873, -11.371, 24.351], [-10.975, -11.014, 30.577], [-12.857, -12.558, 27.959], [-10.974, -9.83, 26.961], [-9.094, -15.279, 28.96], [-7.218, -12.559, 25.994], [-9.097, -13.738, 24.337], [-7.215, -14.112, 30.595], [-9.099, -11.374, 24.34], [-7.213, -11.013, 30.578], [-9.095, -12.556, 27.959], [-7.214, -9.831, 26.961], [-7.279, -4.666, 21.236], [-3.511, -2.338, 21.181], [0.249, 0.012, 21.195], [-7.278, -9.363, 21.226], [-3.512, -7.013, 21.19], [-7.271, -14.029, 21.19], [-3.511, -11.682, 21.177], [-2.306, -0.008, 19.576], [-9.828, -14.014, 19.574], [-6.08, -11.682, 19.59], [-2.305, -4.678, 19.601], [-6.084, -2.342, 19.603], [-2.305, -9.345, 19.594], [-6.092, -7.011, 19.626], [-1.254, -2.335, 17.042], [-5.015, 0.0, 17.042], [-5.015, -14.01, 17.042], [-8.776, -7.005, 17.042], [-5.015, -4.67, 17.042], [-8.776, -11.675, 17.042], [-5.015, -9.34, 17.042], [-7.522, -14.01, 15.428], [-3.761, -11.675, 15.428], [-7.522, -9.34, 15.428], [-3.761, -2.335, 15.428], [-7.522, 0.0, 15.428], [-3.761, -7.005, 15.428], [-7.522, -4.67, 15.428], [-2.507, 0.0, 12.855], [-10.03, -14.01, 12.855], [-6.268, -11.675, 12.855], [-2.507, -4.67, 12.855], [-6.268, -2.335, 12.855], [-2.507, -9.34, 12.855], [-6.268, -7.005, 12.855], [-8.776, -11.675, 11.243], [-5.015, -9.34, 11.243], [-8.776, -7.005, 11.243], [-5.015, 0.0, 11.243], [-5.015, -14.01, 11.243], [-5.015, -4.67, 11.243], [-1.254, -2.335, 11.243], [-7.522, -14.01, 8.624], [-3.761, -11.675, 8.624], [-7.522, -9.34, 8.624], [-3.761, -2.335, 8.624], [-7.522, 0.0, 8.624], [-3.761, -7.005, 8.624], [-7.522, -4.67, 8.624], [-2.507, -9.34, 7.0], [-6.268, -7.005, 7.0], [-2.507, -4.67, 7.0], [-10.03, -14.01, 7.0], [-6.268, -11.675, 7.0], [-6.268, -2.335, 7.0], [-6.268, -16.345, 7.0]]}, "structure_after_dft": {"cell_A": [[-7.522, 0.0, 0.0], [-3.761, -16.345, 0.0], [0.0, 0.0, 37.598]], "symbols": ["Zr", "Zr", "Se", "Se", "Se", "Se", "Se", "Se", "Zr", "Zr", "Se", "Se", "Se", "Se", "Se", "Se", "Zr", "Zr", "Se", "Se", "Se", "Se", "Se", "Se", "Zr", "Zr", "Se", "Se", "Se", "Se", "Se", "Se", "Zr", "Zr", "Se", "Se", "Se", "Se", "Se", "Se", "Zr", "Zr", "Se", "Se", "Se", "Se", "Se", "Se", "Bi", "Bi", "Bi", "Bi", "Bi", "Bi", "Bi", "Bi", "Bi", "Bi", "Bi", "Bi", "Bi", "Bi", "Bi", "Bi", "Bi", "Bi", "Bi", "Bi", "Bi", "Bi", "Bi", "Bi", "Bi", "Bi", "Bi", "Bi", "Bi", "Bi", "Bi", "Bi", "Bi", "Bi", "Bi", "Bi", "Bi", "Bi", "Bi", "Bi", "Bi", "Bi", "Bi", "Bi", "Bi", "Bi", "Bi", "Bi", "Bi", "Bi", "Bi", "Bi", "Bi", "Bi", "Bi", "Bi"], "positions_A": [[-16.512, -26.118, 28.715], [-14.669, -23.39, 25.758], [-16.503, -24.782, 24.197], [-14.632, -24.94, 30.346], [-16.507, -21.992, 24.198], [-14.631, -21.842, 30.348], [-16.519, -23.391, 27.75], [-14.616, -20.67, 26.75], [-16.511, -20.666, 28.716], [-14.657, -17.958, 25.745], [-16.515, -19.346, 24.182], [-14.631, -19.492, 30.35], [-16.503, -16.666, 24.173], [-14.63, -16.395, 30.339], [-16.517, -17.952, 27.739], [-14.629, -15.222, 26.738], [-12.748, -26.118, 28.722], [-10.833, -23.392, 25.731], [-12.76, -24.591, 24.148], [-10.867, -24.943, 30.349], [-12.758, -22.194, 24.148], [-10.866, -21.84, 30.351], [-12.744, -23.392, 27.719], [-10.88, -20.668, 26.742], [-12.748, -20.666, 28.724], [-10.85, -17.946, 25.73], [-12.745, -19.133, 24.122], [-10.866, -19.49, 30.349], [-12.769, -16.682, 24.164], [-10.869, -16.391, 30.343], [-12.748, -17.94, 27.72], [-10.87, -15.217, 26.737], [-12.75, -15.22, 28.709], [-10.894, -12.482, 25.742], [-12.743, -13.76, 24.165], [-10.869, -14.042, 30.338], [-12.76, -11.1, 24.18], [-10.871, -10.946, 30.349], [-12.756, -12.486, 27.736], [-10.857, -9.768, 26.749], [-8.989, -15.218, 28.709], [-7.094, -12.495, 25.73], [-9.009, -13.764, 24.161], [-7.108, -14.046, 30.342], [-8.985, -11.301, 24.126], [-7.106, -10.948, 30.348], [-8.99, -12.499, 27.72], [-7.119, -9.771, 26.741], [-7.327, -4.648, 21.319], [-3.584, -2.307, 21.279], [0.218, 0.014, 21.259], [-7.325, -9.368, 21.314], [-3.616, -7.009, 21.328], [-7.304, -14.022, 21.255], [-3.579, -11.704, 21.273], [-2.343, -0.001, 19.631], [-9.865, -14.012, 19.626], [-6.128, -11.673, 19.642], [-2.38, -4.673, 19.707], [-6.133, -2.338, 19.65], [-2.376, -9.339, 19.701], [-6.161, -7.006, 19.699], [-1.254, -2.335, 17.181], [-5.015, 0.0, 17.181], [-5.015, -14.01, 17.181], [-8.776, -7.005, 17.181], [-5.015, -4.67, 17.181], [-8.776, -11.675, 17.181], [-5.015, -9.34, 17.181], [-7.522, -14.01, 15.555], [-3.761, -11.675, 15.555], [-7.522, -9.34, 15.555], [-3.761, -2.335, 15.555], [-7.522, 0.0, 15.555], [-3.761, -7.005, 15.555], [-7.522, -4.67, 15.555], [-2.507, 0.0, 13.085], [-10.03, -14.01, 13.085], [-6.268, -11.675, 13.085], [-2.507, -4.67, 13.085], [-6.268, -2.335, 13.085], [-2.507, -9.34, 13.085], [-6.268, -7.005, 13.085], [-8.776, -11.675, 11.467], [-5.015, -9.34, 11.467], [-8.776, -7.005, 11.467], [-5.015, 0.0, 11.467], [-5.015, -14.01, 11.467], [-5.015, -4.67, 11.467], [-1.254, -2.335, 11.467], [-7.522, -14.01, 8.957], [-3.761, -11.675, 8.957], [-7.522, -9.34, 8.957], [-3.761, -2.335, 8.957], [-7.522, 0.0, 8.957], [-3.761, -7.005, 8.957], [-7.522, -4.67, 8.957], [-2.507, -9.34, 7.332], [-6.268, -7.005, 7.332], [-2.507, -4.67, 7.332], [-10.03, -14.01, 7.332], [-6.268, -11.675, 7.332], [-6.268, -2.335, 7.332], [-6.268, -16.345, 7.332]]}}], "notes_on_the_results": {"notes": ["a bond in the sheet has changed by over 10%, so the barriers only say where the free sheet's edges would lie"]}, "run_times": ["starting structure from the learned potential PET-MAD, 2 runs (90 to 104 atoms): 52 to 80 s each on 16 vCPUs (AMD EPYC).", "r²SCAN+rVV10 relaxation in our DFT code, 2 runs (90 atoms): 5,009 to 5,967 s each on 16 vCPUs (AMD EPYC).", "r²SCAN+rVV10 single point in our DFT code, 2 runs (90 to 104 atoms): 190 to 211 s each on 60 vCPUs (AMD EPYC).", "r²SCAN+rVV10 single points on the whole and its two parts in our DFT code (90 atoms): 467 s on 16 vCPUs (AMD EPYC).", "r²SCAN+rVV10 relaxation in our DFT code (104 atoms): 2,273 s on 60 vCPUs (AMD EPYC).", "r²SCAN+rVV10 single points on the whole and its two parts in our DFT code (104 atoms): 648 s on 60 vCPUs (AMD EPYC).", "single point in r²SCAN+rVV10, in our DFT code, 2 runs (42 to 56 atoms): 45 to 54 s each on 16 vCPUs (AMD EPYC)."]}